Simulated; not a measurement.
{"formula": "Na2AgSrBr5", "space_group": "Cmc2_1", "property": "relaxed structure and formation energy", "method": {"name": "r²SCAN+rVV10", "program": "dft"}, "notes": ["The hull is built from a list of measured and predicted phases of these elements, in the same method. Most of those were relaxed by a learned potential and then loosely by DFT, which in a few left the potential's cell as it was.", "In our tests the cohesive energies of 22 transition metals missed by 0.4 eV per atom on average, and a compound carries its elements' errors in proportion.", "A label such as Na1 counts that element's sites, in the structure's order.", "The formation energy is relative to bcc Na, fcc Ag, fcc Sr (ferromagnetic in r²SCAN+rVV10, unlike the real metal; the moments lower that metal by about 8 meV per Sr atom) and solid Br₂.", "Our list of phases has no other structure of this formula, so none was compared.", "r²SCAN+rVV10 puts Cu's and Ag's filled d levels too high, so such a compound's gap is typically 1 to 2 eV too narrow, and can close."], "caution": "Some of these results are doubtful; see the notes after them.", "values": {"formation_energy_eV_per_atom": -1.626, "energy_above_hull_meV_per_atom": 80, "cohesive_energy_eV_per_atom": 3.27, "band_gap_eV": 3.41, "gap_is_direct": false, "least_direct_gap_eV": 3.46, "density_g_per_cm3": 3.76, "volume_Å3_per_atom": 31.43, "magnetic_order": "none", "dimensions_of_bonding": 3, "is_polar": true, "nearest_neighbours_Å": {"Ag–Br": 2.66, "Na–Br": 2.9, "Sr–Br": 3.0}, "neighbours": {"Na1": "6 Br at 2.90 to 3.33 Å", "Na2": "6 Br at 2.92 to 3.17 Å [NaBr₆ octahedron, angles 76 to 100°]", "Ag": "4 Br (1 at 2.66, 1 at 2.69 and 2 at 2.80 Å) [AgBr₄, with angles of 98, 102, 107 and 139°]", "Sr": "6 Br (3 at 3.00, 1 at 3.02 and 2 at 3.08 Å) [SrBr₆ octahedron, angles 81 to 108°]", "Br1": "2 Ag at 2.80 Å, 1 Sr at 3.02 Å and 2 Na at 3.17 and 3.33 Å", "Br2": "1 Na at 2.97 Å and 2 Sr at 3.00 Å", "Br3": "1 Ag at 2.69 Å, 2 Sr at 3.08 Å and 1 Na at 3.09 Å", "Br4": "4 Na (2 at 2.90 and 2 at 2.92 Å) and 1 Sr at 3.00 Å", "Br5": "1 Ag at 2.66 Å and 4 Na (2 at 2.95 and 2 at 2.98 Å)"}, "shortest_distances_of_other_pairs_Å": {"Na–Na": 3.79, "Na–Ag": 3.87}, "lowest_mixture_of_other_formulas": [{"formula": "NaBr", "space_group": "Fm-3m", "share_of_atoms": 0.444, "formation_energy_eV_per_atom": -1.8, "structure_is_from": "the Materials Project"}, {"formula": "Sr2AgBr5", "space_group": "C2/c", "share_of_atoms": 0.444, "formation_energy_eV_per_atom": -1.929, "structure_is_by_analogy": true}, {"formula": "AgBr", "space_group": "Fm-3m", "share_of_atoms": 0.111, "formation_energy_eV_per_atom": -0.436, "structure_is_from": "the Materials Project"}], "energy_above_that_mixture_meV_per_atom": 80}, "structure": {"cell": {"a": 4.343, "b": 17.971, "c": 14.499}, "sites": [["Na", "4a", 0, 0.0628, 0], ["Na", "4a", 0, 0.049, 0.2611], ["Ag", "4a", 0, 0.3845, 0.0101], ["Sr", "4a", 0, 0.2564, 0.6634], ["Br", "4a", 0, 0.0907, 0.6282], ["Br", "4a", 0, 0.2111, 0.3008], ["Br", "4a", 0, 0.2346, 1.0134], ["Br", "4a", 0, 0.4212, 0.6314], ["Br", "4a", 0, 0.4949, 0.8878]], "relaxed_in": "r²SCAN+rVV10", "before_relaxation": {"source": "a calculated one from the Alexandria database", "space_group": "Cmc2_1", "cell": {"a": 4.417, "b": 18.729, "c": 15.4}, "sites": [["Na", "4a", 0, 0.0383, 0], ["Na", "4a", 0, 0.0643, 0.2589], ["Ag", "4a", 0, 0.3698, 0.0009], ["Sr", "4a", 0, 0.2646, 0.6298], ["Br", "4a", 0, 0.1023, 0.6053], ["Br", "4a", 0, 0.2205, 0.2628], ["Br", "4a", 0, 0.2246, 0.9897], ["Br", "4a", 0, 0.4281, 0.6242], ["Br", "4a", 0, 0.4781, 0.8837]]}}, "notes_on_the_results": {"notes": ["DFT reaches this structure both by itself and after a learned potential has taken the relaxation's first steps. No distortion of lower symmetry was looked for, except any that an order of spins or orbitals brings, so the crystal may be unstable against one.", "The crystal's relaxation moved far from the starting structure.", "Through its 6 Br, Na1 shares a face with 1 Na, edges with 3 Na, 2 Ag and 2 Sr, and corners with 4 Na (Na–Br–Na 164 to 171°), 1 Ag and 1 Sr. Through its 6 Br, Na2 shares a face with 1 Na, edges with 3 Na and 2 Sr, and corners with 4 Na (Na–Br–Na 164 to 171°), 4 Ag and 1 Sr. Through its 4 Br, Ag shares edges with 2 Na and 2 Sr, and corners with 5 Na and 2 Ag (Ag–Br–Ag 102°). Through its 6 Br, Sr shares edges with 4 Na, 2 Ag and 2 Sr, and corners with 2 Na.", "No moments survive from a start with parallel spins.", "The band gap is indirect, from the zone-boundary point k = (0, 1, 0) to Γ. The least direct gap lies at Γ. Here k is in the reciprocal axes of the conventional cell."], "on_the_method": {"known_error": "On compounds with a large volume per atom in our tests, it missed measured formation enthalpies by 0.06 eV per atom and volumes by 1.7% on average. Its competing phases and elements may have used any of our builds. Put on one zero, their energies agreed within 0.13 meV per atom in nine of ten, but about one magnetic run in fifty ended in another state."}}, "run_times": {"relaxation_and_ground_state": ["The learned potential PET-MAD, first guess at the structure, which DFT may not use (18 atoms): 17 s on 4 vCPUs (AMD EPYC).", "r²SCAN+rVV10 single point, 2 runs (18 atoms, 20 k-points, spin-polarised): 52 to 62 s each on 4 vCPUs (Intel Xeon).", "r²SCAN+rVV10 single point (18 atoms, 80 k-points): 15 s on 16 vCPUs (Intel Xeon).", "r²SCAN+rVV10 relaxation, 3 runs (18 atoms): from 9 s (12 k-points, 2 steps) to 43 s (12 k-points, 8 steps) on 16 vCPUs (Intel Xeon), summing to 93 s.", "r²SCAN+rVV10 single point with band energies, 2 runs (18 atoms, 20 k-points): 12 s (bands at 11 k-points) and 42 s (bands at 54 k-points) on 16 vCPUs (Intel Xeon).", "Together these used 52 vCPU-minutes."]}}